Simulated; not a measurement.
{"formula": "K2Ni(CO3)2", "space_group": "R-3m", "property": "refractive index and optical absorption", "method": {"name": "r²SCAN+U by independent particles, moved to HSE06's gap, without excitons, local fields, phonons or spin–orbit coupling", "program": "our DFT code", "known_error": "We have no test on magnets, and in our tests on 54 other crystals with direct gaps over 1.2 eV, it missed the refractive index measured below the gap by 3% on average."}, "notes": ["In a magnet one shift for all transitions is crude, and those within an ion's own shell, which colour many such crystals, are missing.", "The onsets share the error of HSE06's gap. In our tests on 44 magnetic insulators of 3d metals, HSE06 missed the measured gap, mostly an edge of absorption, by 0.7 eV on average, and was usually too wide.", "The remaining notes are on the crystal's structure and ground state.", "In our tests on oxides of divalent Mn or Ni, the gap in r²SCAN with a U was mostly too narrow, by up to 1.8 eV.", "r²SCAN+U can choose the wrong magnetic order, or give one to a crystal that really has none."], "values": {"refractive_index_at_long_wavelengths": 1.65, "electronic_permittivity": 2.72, "refractive_index_at_589_nm": 1.67, "refractive_index_at_589_nm_by_polarisation": {"across c": 1.73, "along c": 1.54}, "birefringence_at_long_wavelengths": 0.178, "birefringence_at_589_nm": 0.19, "abbe_number": 56, "onset_of_direct_absorption_at_1_per_μm_eV": 5.18, "onset_above_band_gap_eV": 0.57, "onset_of_direct_absorption_at_10_per_μm_eV": 6.06, "direct_absorption_at_589_nm_per_μm": 0, "efficiency_of_an_ideal_solar_cell_0.5_μm_thick_by_direct_absorption_percent": 0.0}, "structure": {"cell": {"a": 5.134, "c": 17.15}, "sites": [["K", "6c", 0, 0, 0.21], ["Ni", "3a", 0, 0, 0], ["C", "6c", 0, 0, 0.4034], ["O", "18h", 0.1449, 0.8551, 0.5942]], "relaxed_in": "r²SCAN+U (U = 2.4 eV on Ni)", "starting_structure": "a calculated one from the Alexandria database"}, "ground_state": {"method": "r²SCAN+U", "program": "our DFT code", "energy_above_hull_meV_per_atom": 24, "magnetic_order": "antiferromagnetic"}, "repeats": [{"of": "an absorption spectrum", "report": ["Optical spectrum by independent particles, in VASP with r²SCAN+U, on the structure that r²SCAN+U relaxed in our DFT code, without excitons, local fields, phonons or spin–orbit coupling. It takes from our DFT code what the highest bands add to ε₁. VASP's own direct gap at our DFT code's k-point is 3.64 eV, against 3.42 in our DFT code. VASP's spectrum is moved to the first run's gaps in HSE06, which weren't repeated here.", "It gives: Kane energy of the transition across the least direct gap, 0.00 eV; photon energy at which absorption reaches 1 per μm, 5.18 eV; height of the onset of absorption above the band gap, 0.57 eV; absorption coefficient at 589 nm, 0.00 per μm; spread of the onset of absorption between polarisations, 1.14 eV; refractive index at 589 nm, 1.68; birefringence at 589 nm, 0.190; electronic permittivity by independent particles, 2.77; Abbe number, 55.7; long-wave birefringence by independent particles, 0.177; limiting solar efficiency of a film 500 nm thick, 0.0%.", "The order of its spins splits polarisations that the printed crystal makes alike, so we don't rely on its spread of the onsets."]}], "notes_on_the_results": {"notes": ["Every transition is moved up by 1.42 eV, which makes the least direct gap 4.83 eV, as in HSE06. The band gap in HSE06 is 4.61 eV, and without phonons nothing is absorbed between the two.", "The transition across r²SCAN+U's least direct gap is forbidden or nearly so: its Kane energy 2|p|²/m is under 0.01 eV. The first transition at that point whose mean Kane energy is 1 eV or more lies 2.77 eV higher.", "Direct absorption that is under 1 per μm, but can still matter in a thick piece, begins at the least direct gap of 4.83 eV.", "Some polarisation reaches 1 per μm at 5.13 eV, and at 6.36 eV all of them do, a spread of 1.23 eV. By axis, it is first reached at 5.16 eV across c and 6.35 eV along c. In between, the strongest absorption falls back to 0.28 per μm, at 5.68 eV.", "Up to 12 eV, the mean ε₂, smoothed by 0.1 eV, has peaks of 1.3 at 6.5 eV, 0.72 at 7.3 eV and 2.9 at 9.1 eV."]}, "run_times": {"this_property": ["Our DFT code, HSE06 single point with band energies (22 atoms, 24 k-points, bands at 6 k-points, spin-polarised): 61 s on 16 vCPUs (Intel Xeon).", "Our DFT code, r²SCAN+U single point with independent-particle optics (22 atoms, 160 k-points, 150 bands, k·p interpolation between the k-points, spin-polarised): 1.8 min on 16 vCPUs (Intel Xeon).", "Our DFT code, r²SCAN+U single point with independent-particle optics (22 atoms, 160 k-points, 1 k-point for the optics, 43 empty bands, spin-polarised): 30 s on 16 vCPUs (Intel Xeon).", "Together these used 53 vCPU-minutes."]}}